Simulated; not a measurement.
{"material": "amorphous SiO₂/largely crystalline HfO₂ with an oxide layer of 50% Ce and 50% Y", "family": "dipole layers between amorphous silica and largely crystalline hafnia", "design": {"dopant": "Y", "codopant": "Ce", "share": 50}, "added_cations_1e14_per_cm2": {"Ce": 3.63, "Y": 3.63}, "method": "Learned potentials made this structure. NEP89 quenched the two films, and PET-MAD relaxed them, and then, with every mass set to 25 u, melted the middle of the stack at 5000 K, held it at 3200 K for 4.5 ps, cooled it to 1400 K in 9 ps and then to 100 K, and relaxed it. r²SCAN at 500 eV (PAW, Γ point, dipole correction) then relaxed it for up to 12 steps, towards 0.12 eV/Å. Atoms tagged 0 stayed where the potentials put them, and those tagged 2 moved as one body. The undoped stacks' and crystalline oxides' values were calculated beforehand in the DFT code, with the same PAW files. A threshold shift is the vacuum step of a blank, which is the same stack with a layer of HfO₂, less this stack's.", "check_against_measurements": "This method missed its check: for six elements, differences between mean shifts were 0.32 V off, where 0.25 was allowed and predicting no change gives 0.44. That supports a large change's direction, and not its size. The other quantities are unchecked. No measured shift was compared for Ce. Measured with Y alone, in other stacks: −0.14 V for 0.1 nm of its oxide, and −0.22 V for 0.7 nm (Zheng et al., IEEE Transactions on Electron Devices, 2022).", "limits": "There is no silicon channel, gate metal or fixed charge, and the layer was put at the interface by hand. The potentials have no explicit long-range electrostatics. PET-MAD's energies favour large dipoles more than r²SCAN's do, so it probably exaggerates differences between layers. The slab's free faces can set its gap. The melt's height is fixed by an assumed volume for each oxide, which the added thickness mostly repeats.", "note": "This is one small glass. Its step scatters from glass to glass by 0.6 to 1.2 V, depending on the layer, so only the mean of many is a prediction. A state's shares are as the DFT code divides it among the atoms, and another division would give other shares.", "zero_of_the_shifts": "The blank only adds HfO₂ to HfO₂, which should shift nothing, yet its vacuum step lies 0.26 ± 0.05 V from that of the stack with no layer, for an unknown cause. So the zero of these shifts is unsure by about that much, and those from the blank were mostly more negative than the measured ones.", "threshold_shift_of_all_cells_V": {"mean": -0.413, "standard_error": 0.062, "cells": 125, "mean_from_the_stack_with_no_layer": -0.145}, "r2SCAN": {"vacuum_step_hafnia_less_silica_eV": -0.64, "slab_gap_eV": 0.941, "highest_filled_state_shares": {"Si": 0.0, "O": 0.95, "Hf": 0.05, "Ce": 0.0, "Y": 0.0}, "lowest_empty_state_shares": {"Si": 0.0, "O": 0.04, "Hf": 0.0, "Ce": 0.96, "Y": 0.0}, "threshold_shift_V": -0.868, "largest_force_left_eV_per_angstrom": 0.107, "dopants": {"Ce": {"effective_coordination_number": 6.5, "oxygen_bond_angstrom": 2.34, "share_of_its_oxygens_on_Si": 0.27, "share_of_its_oxygens_on_Hf": 0.73}, "Y": {"effective_coordination_number": 4.77, "oxygen_bond_angstrom": 2.265, "share_of_its_oxygens_on_Si": 0.65, "share_of_its_oxygens_on_Hf": 0.29}}, "Si_O_Si_bridges": 40, "oxygens_on_one_Si": 16, "O_O_bonds": 0}, "structure_from_the_learned_potentials": {"cell_angstrom": [10.5, 10.5, 30.0], "elements": "Si O O O O O O Si O Si O O Si O Si Si O O O O O O O Si O Si Si Si O Si O O Si O Si O O O Si Si O O O O O O Si Si O O O O O O Si Si O O O O O Si Si O O O O Si O Si O Si O Hf Hf O Hf Hf Hf O O Hf Hf O O Hf Hf O Hf O O O O O O O Hf O Hf Hf O O O Hf O O O O O O Hf O O Hf O O O Hf O O O Hf O O O Hf O Hf O O O O O O O Hf Hf O Hf Hf O O O O Ce Ce O O O O O O O O Y Y Ce Y O O O O Y O Ce O", "tags": "0001010101010001011001101010100111000001011010011110001100101100101111101222212122212212112121222111122122112211111112222221122111212121122121111111111111111111111111", "positions_angstrom": [[4.192, 7.309, 6.557], [10.113, 2.678, 7.233], [5.676, 0.878, 5.435], [7.067, 3.017, 17.91], [7.445, 2.252, 6.941], [9.478, 5.485, 14.925], [2.158, 2.069, 6.712], [5.866, 10.09, 11.229], [2.629, 6.923, 6.33], [10.37, 4.021, 14.998], [1.363, 6.406, 8.658], [0.948, 7.421, 11.088], [7.486, 5.762, 8.892], [6.693, 7.176, 8.779], [5.198, 10.013, 6.254], [8.676, 0.227, 10.076], [8.448, 8.192, 6.691], [7.528, 5.11, 10.344], [7.56, 10.49, 11.287], [10.499, 6.681, 6.29], [5.989, 3.708, 5.568], [3.806, 3.314, 10.401], [10.138, 5.15, 10.657], [3.377, 1.341, 7.508], [8.269, 3.313, 11.939], [1.363, 6.176, 7.03], [0.812, 0.446, 11.761], [5.959, 2.256, 6.318], [5.294, 10.284, 15.402], [1.162, 3.162, 7.394], [6.44, 9.789, 7.276], [1.854, 9.696, 11.914], [0.985, 6.037, 10.254], [1.334, 9.634, 15.753], [8.837, 1.728, 7.538], [5.156, 6.067, 6.198], [8.263, 9.516, 9.094], [6.666, 4.734, 7.938], [5.213, 7.354, 9.395], [8.727, 4.789, 11.438], [4.788, 8.552, 5.651], [5.376, 9.878, 12.802], [4.661, 5.991, 10.085], [4.737, 2.256, 7.418], [5.331, 1.039, 10.79], [1.644, 3.34, 8.949], [6.424, 5.077, 6.344], [8.044, 5.966, 14.183], [6.41, 1.616, 13.601], [10.483, 0.754, 13.088], [7.486, 7.44, 14.629], [8.926, 6.031, 8.208], [8.643, 1.626, 9.146], [3.774, 10.405, 6.924], [5.183, 0.557, 13.97], [1.764, 8.177, 15.174], [4.245, 7.67, 8.155], [7.83, 5.786, 5.843], [5.439, 8.702, 10.402], [1.404, 4.589, 6.707], [8.469, 5.891, 12.613], [1.882, 8.09, 12.268], [8.938, 6.659, 6.698], [8.978, 0.225, 6.926], [10.181, 0.096, 10.614], [2.813, 1.052, 9.005], [2.226, 5.216, 10.906], [2.491, 2.349, 9.966], [1.679, 1.762, 11.226], [3.791, 4.908, 10.965], [1.356, 7.046, 16.325], [8.029, 9.513, 7.484], [0.402, 4.252, 16.52], [9.586, 1.577, 24.138], [4.338, 9.41, 23.037], [0.839, 7.971, 24.561], [6.087, 1.575, 24.138], [0.929, 3.017, 18.087], [9.586, 6.826, 24.137], [8.711, 9.724, 18.553], [2.588, 8.293, 22.744], [7.836, 9.413, 23.04], [2.587, 6.823, 24.134], [4.265, 3.829, 20.895], [0.834, 5.53, 24.504], [0.837, 4.159, 23.035], [9.571, 8.668, 20.083], [7.832, 5.533, 24.51], [3.173, 1.521, 20.712], [2.139, 2.122, 16.655], [7.838, 2.725, 24.564], [6.078, 8.295, 19.16], [6.087, 3.045, 22.749], [4.226, 9.697, 20.849], [7.838, 7.974, 24.565], [4.336, 7.971, 24.563], [7.835, 4.163, 23.038], [6.226, 0.07, 17.976], [6.183, 10.189, 20.111], [6.228, 3.201, 19.815], [7.851, 9.473, 20.969], [2.587, 3.043, 22.743], [4.335, 2.722, 24.563], [3.006, 3.034, 15.098], [7.832, 0.284, 24.513], [9.575, 0.324, 22.553], [7.664, 4.326, 20.74], [9.33, 8.18, 16.516], [0.839, 2.721, 24.562], [2.582, 0.319, 22.552], [2.49, 8.937, 19.69], [2.565, 0.448, 19.201], [3.057, 6.938, 19.735], [2.676, 4.978, 20.222], [10.111, 1.427, 17.876], [10.37, 6.812, 19.399], [0.83, 9.208, 20.961], [0.837, 9.409, 23.036], [9.586, 8.298, 22.749], [6.082, 0.322, 22.553], [0.834, 0.28, 24.505], [4.337, 4.16, 23.036], [2.583, 5.569, 22.551], [8.442, 0.22, 16.08], [5.517, 4.946, 18.819], [6.087, 6.823, 24.137], [6.081, 5.572, 22.551], [6.691, 6.512, 19.496], [7.786, 6.389, 17.843], [0.713, 9.019, 18.533], [4.337, 0.28, 24.508], [2.017, 2.845, 19.817], [6.088, 8.296, 22.749], [4.925, 1.553, 19.79], [9.574, 5.573, 22.552], [9.526, 5.278, 20.449], [8.016, 1.229, 17.972], [9.586, 3.047, 22.749], [2.587, 1.574, 24.136], [10.315, 9.929, 17.033], [4.336, 5.529, 24.507], [7.42, 1.451, 19.91], [8.286, 6.968, 20.569], [0.859, 4.691, 21.011], [10.058, 6.209, 17.306], [4.1, 0.593, 17.209], [4.631, 4.703, 12.345], [3.357, 7.827, 15.18], [2.301, 4.867, 18.255], [3.856, 1.552, 13.984], [1.105, 7.926, 13.721], [3.318, 7.374, 12.441], [9.238, 2.911, 14.949], [3.917, 4.84, 15.386], [4.645, 6.486, 13.953], [6.023, 2.836, 11.777], [7.138, 8.503, 16.604], [5.946, 4.411, 16.532], [4.689, 2.49, 16.478], [5.455, 6.81, 16.52], [6.779, 5.006, 14.555], [1.263, 3.726, 14.224], [8.626, 1.22, 13.955], [3.49, 8.889, 17.867], [3.472, 6.736, 17.303], [9.876, 4.216, 18.793]]}, "structure_after_r2SCAN": {"cell_angstrom": [10.5, 10.5, 30.0], "elements": "Si O O O O O O Si O Si O O Si O Si Si O O O O O O O Si O Si Si Si O Si O O Si O Si O O O Si Si O O O O O O Si Si O O O O O O Si Si O O O O O Si Si O O O O Si O Si O Si O Hf Hf O Hf Hf Hf O O Hf Hf O O Hf Hf O Hf O O O O O O O Hf O Hf Hf O O O Hf O O O O O O Hf O O Hf O O O Hf O O O Hf O O O Hf O Hf O O O O O O O Hf Hf O Hf Hf O O O O Ce Ce O O O O O O O O Y Y Ce Y O O O O Y O Ce O", "tags": "0001010101010001011001101010100111000001011010011110001100101100101111101222212122212212112121222111122122112211111112222221122111212121122121111111111111111111111111", "positions_angstrom": [[4.192, 7.309, 6.557], [10.113, 2.678, 7.233], [5.676, 0.878, 5.435], [7.367, 3.488, 17.53], [7.445, 2.252, 6.941], [9.754, 5.876, 14.569], [2.158, 2.069, 6.712], [5.953, 10.149, 11.078], [2.629, 6.923, 6.33], [10.715, 4.444, 14.64], [1.363, 6.406, 8.658], [0.962, 7.432, 11.04], [7.486, 5.762, 8.892], [6.693, 7.176, 8.779], [5.198, 10.013, 6.254], [8.734, 0.222, 10.05], [8.448, 8.192, 6.691], [7.542, 4.993, 10.295], [7.639, 10.503, 11.261], [10.499, 6.681, 6.29], [5.989, 3.708, 5.568], [3.853, 3.333, 10.339], [10.204, 5.118, 10.522], [3.377, 1.341, 7.508], [8.454, 3.37, 11.914], [1.363, 6.176, 7.03], [0.89, 0.476, 11.663], [5.959, 2.256, 6.318], [5.638, 10.573, 15.154], [1.162, 3.162, 7.394], [6.44, 9.789, 7.276], [1.972, 9.761, 11.674], [1.027, 6.044, 10.226], [1.685, 10.092, 15.378], [8.837, 1.728, 7.538], [5.156, 6.067, 6.198], [8.263, 9.516, 9.094], [6.666, 4.734, 7.938], [5.213, 7.354, 9.395], [8.829, 4.833, 11.34], [4.788, 8.552, 5.651], [5.382, 10.037, 12.619], [4.723, 5.968, 10.083], [4.737, 2.256, 7.418], [5.503, 1.072, 10.484], [1.644, 3.34, 8.949], [6.424, 5.077, 6.344], [8.289, 6.348, 13.89], [6.512, 1.824, 13.224], [10.567, 0.76, 12.993], [7.806, 7.846, 14.28], [8.926, 6.031, 8.208], [8.643, 1.626, 9.146], [3.774, 10.405, 6.924], [5.337, 0.776, 13.717], [2.079, 8.598, 14.902], [4.245, 7.67, 8.155], [7.83, 5.786, 5.843], [5.486, 8.716, 10.357], [1.404, 4.589, 6.707], [8.608, 6.108, 12.314], [1.99, 8.176, 12.079], [8.938, 6.659, 6.698], [8.978, 0.225, 6.926], [10.261, 0.128, 10.512], [2.813, 1.052, 9.005], [2.253, 5.218, 10.882], [2.522, 2.373, 9.94], [1.721, 1.837, 11.217], [3.809, 4.914, 10.962], [1.719, 7.545, 16.129], [8.029, 9.513, 7.484], [0.788, 4.758, 16.125], [9.944, 2.105, 23.696], [4.696, 9.939, 22.595], [1.198, 8.5, 24.119], [6.445, 2.104, 23.696], [1.251, 3.497, 17.686], [9.944, 7.355, 23.695], [9.022, 10.203, 18.115], [2.946, 8.822, 22.302], [8.194, 9.942, 22.598], [2.946, 7.351, 23.692], [4.613, 4.298, 20.471], [1.192, 6.059, 24.061], [1.195, 4.688, 22.593], [9.913, 9.182, 19.651], [8.19, 6.061, 24.068], [3.523, 2.042, 20.298], [2.478, 2.625, 16.267], [8.196, 3.254, 24.122], [6.387, 8.755, 18.78], [6.446, 3.574, 22.306], [4.55, 10.211, 20.413], [8.196, 8.503, 24.122], [4.694, 8.5, 24.121], [8.194, 4.691, 22.596], [6.545, 0.537, 17.604], [6.513, 10.679, 19.704], [6.566, 3.682, 19.443], [8.2, 9.984, 20.528], [2.945, 3.572, 22.301], [4.693, 3.25, 24.12], [3.348, 3.474, 14.691], [8.19, 0.812, 24.07], [9.933, 0.852, 22.111], [8.012, 4.864, 20.299], [9.643, 8.665, 16.1], [1.198, 3.25, 24.12], [2.941, 0.847, 22.11], [2.815, 9.453, 19.29], [2.921, 0.959, 18.769], [3.391, 7.442, 19.326], [3.024, 5.468, 19.82], [10.427, 1.923, 17.44], [10.704, 7.329, 18.945], [1.178, 9.717, 20.532], [1.196, 9.938, 22.594], [9.944, 8.826, 22.307], [6.44, 0.851, 22.11], [1.192, 0.809, 24.063], [4.695, 4.689, 22.593], [2.942, 6.097, 22.109], [8.668, 0.68, 15.712], [5.829, 5.454, 18.452], [6.445, 7.352, 23.695], [6.439, 6.1, 22.109], [7.024, 6.993, 19.168], [8.099, 6.895, 17.492], [1.027, 9.587, 18.12], [4.696, 0.809, 24.066], [2.344, 3.336, 19.41], [6.446, 8.825, 22.307], [5.256, 2.053, 19.349], [9.933, 6.101, 22.11], [9.882, 5.802, 20.019], [8.336, 1.709, 17.574], [9.945, 3.576, 22.307], [2.945, 2.102, 23.693], [10.613, 10.422, 16.596], [4.695, 6.058, 24.065], [7.752, 1.947, 19.517], [8.645, 7.488, 20.166], [1.207, 5.198, 20.568], [10.321, 6.684, 16.878], [4.379, 1.048, 16.842], [4.636, 4.682, 12.34], [3.666, 8.265, 14.808], [2.683, 5.344, 17.864], [3.995, 1.716, 13.818], [1.303, 8.132, 13.568], [3.43, 7.463, 12.157], [9.637, 3.286, 14.646], [4.171, 5.312, 15.148], [4.88, 6.829, 13.669], [6.151, 2.92, 11.374], [7.409, 8.984, 16.25], [6.203, 4.856, 16.232], [5.025, 2.929, 16.02], [5.787, 7.296, 16.129], [7.029, 5.405, 14.292], [1.593, 4.176, 13.828], [8.784, 1.692, 13.615], [3.809, 9.391, 17.463], [3.813, 7.19, 16.987], [10.211, 4.727, 18.362]]}, "run_times": ["melt and quench of 2 cells with the learned potential PET-MAD, 64 runs (166 atoms): 2,122 to 6,489 s each on 4 vCPUs (AMD EPYC, Intel Xeon).", "r²SCAN relaxation, 128 runs (166 atoms): 437 to 18,633 s each on 16 vCPUs (AMD EPYC, Intel Xeon).", "HSE06 single point, 4 runs (166 atoms): 492 to 839 s each on 16 vCPUs (AMD EPYC)."]}